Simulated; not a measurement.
{"kind": "the pinning of a ferroelectric domain wall by a point defect", "material": "ZnO", "phase": "wurtzite (P6₃mc), whose non-polar parent has flat hexagonal layers. That phase is assumed, and needn't be the stable one, nor switch in practice", "condition": "on its own relaxed lattice", "wall": "180° wall on (21-30), an IDB* with a kink every 2½ cells, whose step moves those kinks", "defect": "Fe in place of Zn, with a charge of +1", "site": "at (0.333, 0.667, 0) of the non-polar parent's cell", "method": "Plane-wave PAW DFT at 0 K, with no applied field and no zero-point energy, in our DFT code, whose builds are named with the runs below. The main method is r²SCAN+rVV10, on whose forces the structures were relaxed. The periodic cell has 216 sites and two walls, and is 29 Å long. Its vectors are held at the clean cell's, midway through a step. The defect repeats every 8.5 Å along the wall, one to 89 Å², and every energy is for that area. A uniform background balances its charge, with no correction. Its images make a charged sheet, whose field can attract a wall that is more polarisable than a domain. One wall was put at 8 places, 1.1 Å apart. At each, the defect began on its own site, wherever the switching had carried that, and its diffusion wasn't searched. Deep in a domain the defect lies 8.8 Å or more from either wall. Each time DFT relaxed it, the learned potential PET-MAD then relaxed 11 shaken copies, and DFT tried the lowest other forms that it found, and those from the wall's other places, if any. A wall's stated distance leaves out any slide or lean of under a fifth of a step. At its lowest place, the host's moves and any empty site count from a clean cell whose wall lies only about there, which can shift them by 0.1 Å or more. A climbing elastic band joins each place to the next. It began on the clean wall's path, and on another too where PET-MAD found a lower one from other orders of the moving rows. The values in r²SCAN, PBEsol, LDA and HSE06 are single points on the main method's structures, stretched to each one's own lattice, which tend to agree better than separate relaxations would. Our DFT code's energies are on a shifted 2×2×1 k-mesh, at a cutoff of 540 eV (510 in HSE06). Its search for lower electronic states was on for each of those points, and the defect's were spin-polarised.", "numerical_checks": "For 55 cases in AlN, GaN and ZnO, a cell of 1.5 or 2 times the area, with longer columns, changed 54 bindings by 0.012 eV on average (7% of their mean size, and 0.15 eV at most, though some under 0.04 eV rose by half or more), and one by 0.22 eV, or 46% (GaN's N vacancy with a charge of +3, which took another form in the wider cell). But the barrier through the defect, less the clean wall's, fell in 46 of the 47 that have one, on average by about 100% of its mean size, and in nine enough to change its sign. For three defects in PbTiO₃, at 2.25 times the area, those two changes were 27% and 87%. For six at HfO₂'s Pbca wall, at twice the area, they were 7% and 104%, and for a charged vacancy the second changed sign. At another of HfO₂'s (010) walls three bindings fell by 8 to 38%, most for a charged vacancy that had held the wall partway through a step. So barriers, and such bindings, hold only for the cell that is named. Other walls of fluorites, and the niobates, hadn't been compared so. In 16 cases VASP's bindings on the same structures differed by 4% on average. Three times as many shaken copies changed none of 15 defects in AlN, HfO₂ and PbTiO₃ by over 1 meV, but shakes can miss a lower form altogether. Only fluorites can have had such starts, and the method says if they did. ", "series": ["The 180° wall on (21-30), an IDB* with a kink every 2½ cells, whose step moves those kinks, in ZnO, on its own relaxed lattice, with a defect at (0.333, 0.667, 0) of the non-polar parent's cell, in a supercell of 216 sites, changing the defect"], "lab_check": "No measured barrier or binding energy was found, nor any directly measured wall energy, so those are unchecked. The main method met five of six marks on walls' structure and gap, which were set beforehand. At GaN's (10-10) wall one domain's Ga layers lie 7.5 pm along c from the other's N layers, against a measured 8 ± 1 (7% less), and the wall expands by 4.7 pm, against 0 ± 4, which is the miss (1.7% of the planes' spacing; Labat et al., doi:10.1021/acsnano.5b03857). That plane is lower than (11-20), as is seen. The gap there is unchanged within 0.4%, where luminescence suggests a fall of 0.55% (arXiv:1607.04036). That met its mark only barely, so small changes of a gap shouldn't be trusted. In GaN with 31% Sc, the steps between facing columns are 2% larger for the metals, and 15% smaller for N, than those imaged in a film that its authors modelled at that share (arXiv:2312.08645).", "frame": "The wall lies in the xy plane, with the domain A above it and B below, and a step moves it upwards, so that B grows. From the non-polar parent, A's cations are shifted against its anions towards +x, and B's towards −x, and at a 90° wall both towards +z as well. A row is a line of atoms along x.", "meanings": "The binding energy is how far the lowest of the wall's places lies below the defect deep in the domain that it prefers. It's about zero or negative for a defect that repels the wall. The highest climb is the largest rise from any place to a later one as the wall passes, where steps beyond those calculated are taken to have the clean barrier.", "binding_energy_eV": {"r²SCAN+rVV10": 0.078, "r²SCAN": 0.078, "PBEsol": 0.08, "LDA": 0.08, "HSE06": 0.081}, "energy_deep_in_B_less_that_deep_in_A_eV": {"r²SCAN+rVV10": 0.0, "r²SCAN": -0.001, "PBEsol": -0.001, "LDA": 0.0, "HSE06": -0.002}, "clean_wall's_barrier_eV": {"r²SCAN+rVV10": 0.491, "r²SCAN": 0.486, "PBEsol": 0.482, "LDA": 0.524, "HSE06": 0.486}, "barrier_of_the_step_through_the_defect_upwards_and_downwards_eV": {"r²SCAN+rVV10": [0.488, 0.49], "r²SCAN": [0.486, 0.488], "PBEsol": [0.478, 0.479], "LDA": [0.514, 0.516], "HSE06": [0.482, 0.483]}, "highest_climb_to_pass_the_defect_upwards_and_downwards_eV": {"r²SCAN+rVV10": [0.569, 0.569], "r²SCAN": [0.565, 0.565], "PBEsol": [0.562, 0.562], "LDA": [0.604, 0.604], "HSE06": [0.567, 0.568]}, "agreement": "The methods agree on the sign of the defect's binding energy to the wall, and span 4% of the largest value. Every method puts the barrier of the step through the defect, as the mean of its two directions, less the clean wall's within 0.02 of zero. The methods agree on the sign of the highest climb to pass the defect, in the harder direction, less the clean wall's barrier, and span 5% of the largest value.", "as_the_wall_passes": {"states": ["defect deep in A", "wall 3.5 Å below the defect", "top of band 1", "wall 2.5 Å below the defect", "top of band 2", "wall 1.4 Å below the defect", "top of band 3", "wall 0.3 Å below the defect", "top of band 4", "wall 0.7 Å above the defect", "top of band 5", "wall 1.8 Å above the defect", "top of band 6", "wall 2.8 Å above the defect", "top of band 7", "wall 3.9 Å above the defect", "defect deep in B"], "energies_eV": {"r²SCAN+rVV10": [0.0, 0.017, 0.476, -0.025, 0.421, 0.026, 0.482, -0.022, 0.466, -0.024, 0.375, -0.078, 0.423, -0.036, 0.467, 0.006, 0.0], "r²SCAN": [0.0, 0.017, 0.471, -0.026, 0.417, 0.024, 0.476, -0.024, 0.463, -0.025, 0.371, -0.079, 0.418, -0.036, 0.462, 0.005, -0.001], "PBEsol": [0.0, 0.013, 0.46, -0.029, 0.406, 0.015, 0.458, -0.032, 0.446, -0.033, 0.362, -0.08, 0.408, -0.038, 0.451, 0.003, -0.001], "LDA": [0.0, 0.014, 0.5, -0.028, 0.444, 0.017, 0.499, -0.03, 0.484, -0.032, 0.401, -0.08, 0.449, -0.037, 0.493, 0.004, 0.0], "HSE06": [0.0, 0.018, 0.477, -0.025, 0.424, 0.023, 0.478, -0.028, 0.454, -0.029, 0.371, -0.082, 0.418, -0.037, 0.464, 0.005, -0.002]}}, "in_r²SCAN+rVV10": {"clean_wall_energy_mJ_per_m2": 209, "single_domain": {"lattice_Å": {"a": 3.226, "c": 5.195}, "change_of_polarisation_as_the_wall_passes_by_Berry_phases_µC_per_cm2": 170.3}, "deep_in_A": {"Fe in place of Zn": {"distances_to_the_nearest_counter_ions_Å": [1.89, 1.89, 1.9, 1.9, 3.2], "Bader_charge": 1.74, "moment_µB": 4.02}, "furthest_move_of_a_host_atom": "O, by 0.10 Å"}, "deep_in_B": {"Fe in place of Zn": {"distances_to_the_nearest_counter_ions_Å": [1.89, 1.89, 1.9, 1.9, 3.2], "Bader_charge": 1.74, "moment_µB": 4.02}, "furthest_move_of_a_host_atom": "O, by 0.10 Å"}, "at_the_lowest_of_the_wall's_places": {"Fe in place of Zn": {"distances_to_the_nearest_counter_ions_Å": [1.88, 1.88, 1.9, 1.9, 3.2], "Bader_charge": 1.74, "moment_µB": 4.02}, "furthest_move_of_a_host_atom": "O, by 0.08 Å"}}, "from_the_last_filled_level_to_the_first_empty_one_on_the_k-mesh_deep_in_A_deep_in_B_and_at_the_lowest_place_eV": {"about": "The charged sheet bends the bands across this cell, which can narrow these by 1 eV or more, and in a squat cell its images can widen them. So they're neither the crystal's gap nor a lone defect's level.", "r²SCAN+rVV10": [1.6, 1.6, 1.62], "HSE06": [3.02, 3.02, 2.98], "with_the_walls_and_no_defect": {"r²SCAN+rVV10": 2.1, "HSE06": 3.34}}, "structure_in_r²SCAN+rVV10": {"about": "The atoms within 3.9 Å of the defect at the lowest of the wall's places, in Å from it.", "atoms": ["Fe 0.000 0.000 0.000", "O 0.582 1.760 0.316", "O 0.586 -1.172 1.349", "O 0.597 -0.599 -1.701", "O -1.904 -0.014 -0.012", "Zn -2.585 1.828 0.302", "Zn -2.579 -1.259 1.397", "O 3.204 -0.018 -0.010", "Zn 0.044 -3.038 1.028", "Zn 2.613 -0.629 -1.787", "Zn 0.001 3.056 -1.083", "Zn -2.624 -0.635 -1.805", "Zn 2.680 1.820 0.320", "Zn -0.005 0.618 -3.205", "Zn -0.008 -2.470 -2.137", "Zn 2.683 -1.244 1.408", "Zn 0.659 2.448 2.212", "Zn 0.660 -0.606 3.297", "O 0.053 1.210 3.566", "O -1.973 -3.045 1.020", "O -1.963 3.034 -1.075", "O -1.967 0.596 -3.162", "O 0.629 2.430 -2.819", "O -1.969 -2.448 -2.116", "O 0.634 -3.667 -0.711"]}, "run_times": ["r²SCAN+rVV10 relaxation of the unit cell in our DFT code, with starts or steps proposed by the learned potential PET-MAD, and its Berry phases (4 atoms): 22 s on 8 vCPUs (AMD EPYC).", "r²SCAN+rVV10 relaxations and elastic bands of a clean wall in our DFT code, with starts or steps proposed by the learned potential PET-MAD (108 atoms): 1,025 s on 8 vCPUs (AMD EPYC).", "r²SCAN+rVV10 single points in our DFT code, with a search for lower electronic states (108 atoms): 145 s on 8 vCPUs (AMD EPYC).", "r²SCAN+rVV10 relaxations and elastic bands of the clean wall in the defect's cell, in our DFT code, with starts or steps proposed by the learned potential PET-MAD (216 atoms): 3,218 s on 32 vCPUs (AMD EPYC).", "r²SCAN+rVV10 relaxations of the defect with the wall at one place, in our DFT code, with starts or steps proposed by the learned potential PET-MAD, 10 runs (216 atoms): 141 to 468 s each on 32 vCPUs (AMD EPYC, Intel Xeon).", "r²SCAN+rVV10 relaxations in our DFT code, where the defect's forms at the wall's places differed, from each other's: 11 s on 32 vCPUs (Intel Xeon).", "r²SCAN+rVV10 elastic bands of one step of the wall, in our DFT code, with starts or steps proposed by the learned potential PET-MAD, 7 runs (216 atoms): 1,592 to 6,302 s each on 32 vCPUs (AMD EPYC, Intel Xeon).", "r²SCAN+rVV10 single points in our DFT code, with a search for lower electronic states, 2 runs (216 atoms): 455 to 9,053 s each on 32 vCPUs (AMD EPYC 9755).", "r²SCAN relaxation of the unit cell in our DFT code, with starts or steps proposed by the learned potential PET-MAD, and its Berry phases (4 atoms): 23 s on 8 vCPUs (AMD EPYC).", "r²SCAN single points in our DFT code, with a search for lower electronic states, 2 runs (216 atoms): 429 to 5,641 s each on 32 vCPUs (AMD EPYC, AMD EPYC 9755).", "PBEsol relaxation of the unit cell in our DFT code, with starts or steps proposed by the learned potential PET-MAD, and its Berry phases (4 atoms): 19 s on 8 vCPUs (AMD EPYC).", "PBEsol single points in our DFT code, with a search for lower electronic states, 2 runs (216 atoms): 358 to 4,350 s each on 32 vCPUs (AMD EPYC, AMD EPYC 9755).", "LDA relaxation of the unit cell in our DFT code, with starts or steps proposed by the learned potential PET-MAD, and its Berry phases (4 atoms): 22 s on 8 vCPUs (AMD EPYC).", "LDA single points in our DFT code, with a search for lower electronic states, 2 runs (216 atoms): 411 to 4,474 s each on 32 vCPUs (AMD EPYC, AMD EPYC 9755).", "HSE06 relaxation of the unit cell in our DFT code, with starts or steps proposed by the learned potential PET-MAD (4 atoms): 25 s on 8 vCPUs (AMD EPYC).", "HSE06 single points in our DFT code, with a search for lower electronic states (216 atoms): 6,007 s on 60 vCPUs (AMD EPYC).", "HSE06 single points in our DFT code, with a search for lower electronic states (216 atoms): 1,164 s on one H100."]}